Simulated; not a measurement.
{"formula": "Na2MnRh2S6", "space_group": "C2/m", "property": "relaxed structure and formation energy", "method": {"name": "r²SCAN", "program": "dft", "known_error": "On compounds other than oxides and halides in our tests, it missed measured formation enthalpies by 0.06 eV per atom and volumes by 1.6% on average. Its competing phases and elements may have used any of our builds. Put on one zero, their energies agreed within 0.13 meV per atom in nine of ten, but about one magnetic run in fifty ended in another state."}, "notes": ["A learned potential took the relaxation's first steps, and DFT finished it. No distortion of lower symmetry was looked for, except any that an order of spins or orbitals brings, so the crystal may be unstable against one.", "The hull is built from a list of measured and predicted phases of these elements, in the same method. Most of those were relaxed by a learned potential and then loosely by DFT, which in a few left the potential's cell as it was.", "In our tests the cohesive energies of 22 transition metals missed by 0.4 eV per atom on average, and a compound carries its elements' errors in proportion.", "A label such as S1 counts that element's sites, in the structure's order.", "Our list of phases has no other structure of this formula, so none was compared.", "Its gap is called direct or indirect in the zone of the magnetic cell, which is twice as large as the crystal's primitive cell and folds its bands.", "r²SCAN can choose the wrong magnetic order, or give one to a crystal that really has none."], "caution": "Some of these results are doubtful; see the notes after them.", "structure": {"cell": {"a": 6.089, "b": 10.555, "c": 6.834, "beta": 107.46}, "sites": [["Na", "4g", 0, 0.1667, 0], ["Mn", "2c", 0, 0, 0.5], ["Rh", "4h", 0, 0.3325, 0.5], ["S", "4i", 0.2652, 0, 0.3088], ["S", "8j", 0.2297, 0.1657, 0.6904]], "relaxed_in": "r²SCAN", "before_relaxation": {"source": "a calculated one from the Alexandria database", "space_group": "C2/m", "cell": {"a": 6.139, "b": 10.633, "c": 6.857, "beta": 107.68}, "sites": [["Na", "4g", 0, 0.1672, 0], ["Mn", "2c", 0, 0, 0.5], ["Rh", "4h", 0, 0.3325, 0.5], ["S", "4i", 0.2639, 0, 0.3112], ["S", "8j", 0.2287, 0.165, 0.6883]]}}, "values": {"formation_energy_eV_per_atom": -0.909, "energy_above_hull_meV_per_atom": 5, "cohesive_energy_eV_per_atom": 4.0, "band_gap_eV": 0.91, "gap_is_direct": false, "least_direct_gap_eV": 1.01, "density_g_per_cm3": 3.96, "volume_Å3_per_atom": 19.04, "magnetic_order": "antiferromagnetic", "kind_of_order_is_decided_in_this_method": true, "net_moment_μB_per_formula_unit": 0.0, "dimensions_of_bonding": 3, "is_polar": false, "nearest_neighbours_Å": {"Mn–S": 2.36, "Rh–S": 2.38, "Na–S": 2.85}, "neighbours": {"Na": "6 S (2 at 2.85, 2 at 2.86 and 2 at 2.87 Å) [NaS₆ octahedron, angles 75 to 105°]", "Mn": "6 S (2 at 2.36 and 4 at 2.37 Å) [MnS₆ octahedron, angles 85 to 95°]", "Rh": "6 S (4 at 2.38 and 2 at 2.40 Å) [RhS₆ octahedron, angles 84 to 96°]", "S1": "1 Mn at 2.36 Å, 2 Rh at 2.40 Å and 2 Na at 2.85 Å", "S2": "1 Mn at 2.37 Å, 2 Rh at 2.38 Å and 2 Na at 2.86 and 2.87 Å"}, "shortest_distances_of_other_pairs_Å": {"Rh–Rh": 3.51, "Mn–Rh": 3.51, "Na–Na": 3.52, "Na–Rh": 3.83, "Na–Mn": 3.84}, "lowest_mixture_of_other_formulas": [{"formula": "NaMnS2", "space_group": "Pmn2_1", "share_of_atoms": 0.364, "formation_energy_eV_per_atom": -1.146, "structure_is_by_analogy": true}, {"formula": "NaRhS2", "space_group": "P-3m1", "share_of_atoms": 0.364, "formation_energy_eV_per_atom": -0.941, "structure_is_from": "Alexandria"}, {"formula": "RhS2", "space_group": "Pnma", "share_of_atoms": 0.273, "formation_energy_eV_per_atom": -0.568, "structure_is_by_analogy": true}], "energy_above_that_mixture_meV_per_atom": 5}, "notes_on_the_results": {"notes": ["Through its 6 S, Na shares edges with 3 Na, 2 Mn and 4 Rh, and corners with 2 Mn and 4 Rh. Through its 6 S, Mn shares edges with 4 Na and 6 Rh, and corners with 4 Na. Through its 6 S, Rh shares edges with 4 Na, 3 Mn and 3 Rh, and corners with 4 Na.", "The formation energy is relative to bcc Na, antiferromagnetic δ-Mn (lower in r²SCAN than its usual form), fcc Rh and orthorhombic S₈.", "Without a U, the gap in r²SCAN of a compound with moments on an open d shell can be several times too narrow."]}, "run_times": {"relaxation_and_ground_state": ["The learned potential PET-OMat, first guess at the structure, which DFT may not use (11 atoms): 8 s on 4 vCPUs (Intel Xeon).", "r²SCAN single point, 2 runs (11 atoms, spin-polarised): 17 s (4×4×4 k-mesh, light settings) and 20 s (48 k-points) on 4 vCPUs (Intel Xeon).", "r²SCAN single point, 9 runs (spin-polarised): from 6 s (22 atoms, 32 k-points, light settings) to 15 s (22 atoms, 96 k-points) on 16 vCPUs, summing to 81 s.", "r²SCAN relaxation (11 atoms, 100 k-points, spin-polarised, 5 steps): 9 s on 16 vCPUs (AMD EPYC).", "r²SCAN single point with band energies, 3 runs (22 atoms, 96 k-points, spin-polarised): from 16 s (bands at 42 k-points) to 57 s (bands at 105 k-points) on 16 vCPUs, summing to 98 s.", "Together these used 53 vCPU-minutes."]}}